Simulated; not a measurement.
{"formula": "MnAs2O6", "space_group": "P-31m", "property": "shifts of the vibrations at Γ with pressure", "method": {"name": "harmonic modes at Γ, from force constants by displacements in r²SCAN+U, in cells with 2% less and more volume, with the shape and atoms relaxed, in the same magnetic order", "program": "The DFT code, with our own scripts for the modes and their slopes", "known_error": "We haven't tested a magnet's slopes against measurement, but in 14 insulators without moments, half of 62 measured slopes, all under 10 cm⁻¹ per GPa, were met within 0.4."}, "notes": ["A Grüneisen parameter is −d ln ν/d ln V, and a slope is that times the frequency over the bulk modulus, both at zero pressure and 0 K.", "Polar modes are taken at their transverse frequencies.", "The magnetic order lowers the symmetry, and so splits some lines. Their means are given.", "In our tests, two codes' Grüneisen parameters differed by up to 0.15 for lines above 170 cm⁻¹, and mostly by up to 0.4 for those from 90 to 150, and none under 90 was compared.", "The remaining notes are on the crystal's structure and ground state.", "In our tests on oxides of divalent Mn or Ni, the gap in r²SCAN with a U was mostly too narrow, by up to 1.8 eV.", "r²SCAN+U can choose the wrong magnetic order, or give one to a crystal that really has none."], "structure": {"cell": {"a": 4.811, "c": 4.711}, "sites": [["Mn", "1a", 0, 0, 0], ["As", "2d", "1/3", "2/3", 0.5], ["O", "6k", 0.369, 0, 0.284]], "relaxed_in": "r²SCAN+U (U = 1.7 eV on Mn)", "starting_structure": "a calculated one from the Materials Project"}, "values": {"highest_mode_slope_cm-1_per_GPa": 3.9, "highest_mode_gruneisen_parameter": 0.74, "least_gruneisen_parameter_of_modes_from_50_cm-1": 0.22, "modes": [{"frequency_cm-1": 171, "symmetry": "Eu", "allowed_in": "infrared", "gruneisen_parameter": 3.87, "slope_cm-1_per_GPa": 4.7, "kinetic_energy_and_motion": "Mn 82%"}, {"frequency_cm-1": 182, "symmetry": "A2u", "allowed_in": "infrared", "gruneisen_parameter": 1.95, "slope_cm-1_per_GPa": 2.5, "kinetic_energy_and_motion": "Mn 74%, O 21%"}, {"frequency_cm-1": 198, "symmetry": "A2g", "allowed_in": "neither Raman nor infrared", "gruneisen_parameter": 0.22, "slope_cm-1_per_GPa": 0.3, "kinetic_energy_and_motion": "As 96%"}, {"frequency_cm-1": 302, "symmetry": "Eg", "allowed_in": "Raman", "gruneisen_parameter": 0.71, "slope_cm-1_per_GPa": 1.5, "kinetic_energy_and_motion": "O 97%"}, {"frequency_cm-1": 347, "symmetry": "A2u", "allowed_in": "infrared", "gruneisen_parameter": 1.34, "slope_cm-1_per_GPa": 3.3, "kinetic_energy_and_motion": "O 87%"}, {"frequency_cm-1": 365, "symmetry": "Eu", "allowed_in": "infrared", "gruneisen_parameter": 0.43, "slope_cm-1_per_GPa": 1.1, "kinetic_energy_and_motion": "O 78%, As 22%"}, {"frequency_cm-1": 415, "symmetry": "Eg", "allowed_in": "Raman", "gruneisen_parameter": 0.66, "slope_cm-1_per_GPa": 1.9, "kinetic_energy_and_motion": "As 91%"}, {"frequency_cm-1": 421, "symmetry": "A1g", "allowed_in": "Raman", "gruneisen_parameter": 0.76, "slope_cm-1_per_GPa": 2.3, "kinetic_energy_and_motion": "O 100%"}, {"frequency_cm-1": 532, "symmetry": "Eg", "allowed_in": "Raman", "gruneisen_parameter": 0.79, "slope_cm-1_per_GPa": 3.0, "kinetic_energy_and_motion": "O 97%; stretches As–O"}, {"frequency_cm-1": 536, "symmetry": "Eu", "allowed_in": "infrared", "gruneisen_parameter": 1.07, "slope_cm-1_per_GPa": 4.1, "kinetic_energy_and_motion": "O 83%, As 17%; stretches As–O"}, {"frequency_cm-1": 606, "symmetry": "Eu", "allowed_in": "infrared", "gruneisen_parameter": 0.9, "slope_cm-1_per_GPa": 3.9, "kinetic_energy_and_motion": "O 100%; stretches As–O"}, {"frequency_cm-1": 629, "symmetry": "A2g", "allowed_in": "neither Raman nor infrared", "gruneisen_parameter": 0.77, "slope_cm-1_per_GPa": 3.5, "kinetic_energy_and_motion": "O 96%; stretches As–O"}, {"frequency_cm-1": 643, "symmetry": "A2u", "allowed_in": "infrared", "gruneisen_parameter": 0.56, "slope_cm-1_per_GPa": 2.5, "kinetic_energy_and_motion": "O 60%, As 39%; stretches As–O"}, {"frequency_cm-1": 701, "symmetry": "A1u", "allowed_in": "neither Raman nor infrared", "gruneisen_parameter": 0.72, "slope_cm-1_per_GPa": 3.6, "kinetic_energy_and_motion": "O 100%; stretches As–O"}, {"frequency_cm-1": 730, "symmetry": "A1g", "allowed_in": "Raman", "gruneisen_parameter": 0.72, "slope_cm-1_per_GPa": 3.7, "kinetic_energy_and_motion": "O 100%; stretches As–O"}, {"frequency_cm-1": 741, "symmetry": "Eg", "allowed_in": "Raman", "gruneisen_parameter": 0.74, "slope_cm-1_per_GPa": 3.9, "kinetic_energy_and_motion": "O 98%; stretches As–O"}], "bulk_modulus_GPa": 141, "percent_change_of_axes_for_1_percent_of_volume": {"a": 0.19, "c": 0.62}}, "ground_state": {"method": "r²SCAN+U", "program": "dft", "energy_above_hull_meV_per_atom": 0, "magnetic_order": "antiferromagnetic"}, "notes_on_the_results": {"notes": ["A separate calculation of its harmonic spectrum, by frozen waves, found no imaginary mode at its own wavevectors."]}, "run_times": {"this_property": ["r²SCAN+U relaxation in a fixed cell, 7 runs (36 atoms, 128 k-points, spin-polarised): from 42 s (2 steps) to 72 s (5 steps) on 16 vCPUs (AMD EPYC), summing to 6.7 min.", "r²SCAN+U finite-difference Γ-point phonons with their ground state, 3 runs (36 atoms, 45 k-points, spin-polarised): 9.3 to 11 min each on 16 vCPUs (AMD EPYC), summing to 30 min.", "Together these used 9.8 vCPU-hours."]}}